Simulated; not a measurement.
{"formula": "BaMnO3", "space_group": "R-3m", "property": "surface energy and band edges", "of": {"face": "(1 0 -1 1)", "termination": "half a plane of BaO, with Ba at 1.05 Å beneath it as cut"}, "method": {"name": "r²SCAN+U (U = 1.7 eV on Mn) on a slab, with HSE06 for the band edges that are marked so", "program": "dft", "known_error": "Magnets with a gap are untested, and on ten faces of other crystals ionisation energies were on average 0.8 eV too low in r²SCAN and 0.4 eV off in HSE06, and up to 1.7 and 1.1 too low. No slab in those tests had a U."}, "notes": ["The slab was started in the crystal's magnetic order, and no other was tried at the face.", "The band edges are the crystal's own, and leave out the face's states in the gap.", "The moments are sizes, for each element's outermost atoms, however deep those lie. Each is within a sphere whose radius is about 0.4 of its atom's shortest bond, so a change in that bond at the face changes the value by that alone.", "The cut leaves half of one plane on each side, and a face that ends in a whole plane can have very different values.", "The cut breaks 29.5 Ba–O (2.84 to 2.96 Å) and 2.5 Mn–O (1.92 Å) bonds per nm², for the two new faces together.", "With a U, the d or f electrons at a face may have several states, and no other was sought.", "The slab is bare and stoichiometric. A learned potential (PET-OMat) chose its cut and starting positions, from which r²SCAN+U relaxed it, with its middle held. A reconstruction may have been missed.", "The remaining notes are on the crystal's structure and ground state.", "In our tests on oxides, the gap in r²SCAN with a U missed measured ones by 0.5 eV on average, and was about as often too wide as too narrow.", "r²SCAN+U can choose the wrong magnetic order, or give one to a crystal that really has none."], "values": {"surface_energy_J_per_m2": 0.87, "ionisation_energy_eV": 4.43, "electron_affinity_eV": 2.06, "ionisation_energy_hse06_eV": 5.19, "electron_affinity_hse06_eV": 1.63, "gap_at_face_eV": 1.64, "filled_surface_states_above_valence_top_eV": 0.15, "empty_surface_states_below_conduction_bottom_eV": 0.58, "tensile_surface_stress_averaged_over_directions_N_per_m": 0.7, "outer_atoms_move_out_from_slab_middle_A": {"O": -0.21, "Ba": -0.25}, "moment_within_spheres_of_topmost_atoms_μB": {"Mn": 2.48}, "their_moment_within_spheres_in_the_crystal_μB": {"Mn": 2.57}}, "structure": {"cell": {"a": 5.673, "c": 20.963}, "sites": [["Ba", "3a", 0, 0, 0], ["Ba", "6c", 0, 0, 0.2193], ["Mn", "3b", 0, 0, 0.5], ["Mn", "6c", 0, 0, 0.3813], ["O", "9e", 0.5, 0, 0], ["O", "18h", 0.1469, 0.8531, 0.5585]], "relaxed_in": "r²SCAN+U (U = 1.7 eV on Mn)", "starting_structure": "a calculated one from the Materials Project", "slab": {"atoms": 150, "thickness_A": 23.9, "surface_cell": {"a": 5.67, "b": 14.35, "gamma": 90.0}}}, "ground_state": {"method": "r²SCAN+U", "program": "dft", "energy_above_hull_meV_per_atom": 0, "magnetic_order": "antiferromagnetic"}, "notes_on_the_results": {"notes": ["Another cut of this face gives 0.87 J/m², as the mean of its two sides."]}, "run_times": {"this_property": ["The learned potential PET-OMat, first guess at the structure, which DFT may not use (30 atoms): 15 s on 4 vCPUs (Intel Xeon).", "The learned potential PET-OMat, screening and relaxations of candidate slabs, 4 runs: from 71 s (at most 96 atoms, 1 face) to 8.3 min (at most 200 atoms, 6 faces) on 16 vCPUs, summing to 15 min.", "r²SCAN+U single point, 11 runs (spin-polarised, cell with vacuum): from 37 s (90 atoms, 3 k-points) to 5.6 min (150 atoms, 8 k-points) on 16 vCPUs (AMD EPYC), summing to 30 min.", "r²SCAN+U single point, 4 runs (spin-polarised): from 67 s (30 atoms, 48 k-points) to 7.9 min (90 atoms, 8 k-points, cell with vacuum) on 4 vCPUs (Intel Xeon), summing to 12 min.", "r²SCAN+U single point (90 atoms, 8 k-points, spin-polarised, cell with vacuum): 6 s on one H100 GPU.", "r²SCAN+U relaxation in a fixed cell (90 atoms, 6 k-points, spin-polarised, cell with vacuum, 6 steps): 9 s on one H100 GPU.", "r²SCAN+U relaxation in a fixed cell (90 atoms, 6 k-points, spin-polarised, cell with vacuum, 7 steps): 1.8 min on 16 vCPUs (Intel Xeon 6975P-C).", "r²SCAN+U relaxation in a fixed cell, 6 runs (spin-polarised, cell with vacuum): from 98 s (90 atoms, 3 k-points, 7 steps) to 5.9 min (150 atoms, 6 k-points, 5 steps) on 16 vCPUs (AMD EPYC), summing to 23 min.", "r²SCAN+U single point with band energies, 4 runs (150 atoms, 8 k-points, spin-polarised, cell with vacuum): from 8.0 min to 13 min (both of those: bands at 18 k-points) on 16 vCPUs, summing to 42 min.", "r²SCAN+U single point with band energies (30 atoms, 25 k-points, bands at 1 k-point, spin-polarised): 19 s on 4 vCPUs (AMD EPYC).", "HSE06 single point with band energies (30 atoms, 25 k-points, bands at 1 k-point, spin-polarised): 63 s on 16 vCPUs (Intel Xeon).", "HSE06 single point, 4 runs (90 atoms, 3 k-points, spin-polarised, cell with vacuum): 5.5 to 7.9 min each on 16 vCPUs (AMD EPYC), summing to 27 min.", "Together these used 38 vCPU-hours and 14 s of an H100.", "These runs were for 4 cuts of its faces together."]}}